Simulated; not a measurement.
{"formula": "LiSr2PtN2", "space_group": "Pmmm", "property": "orbital make-up of the electronic states", "method": {"name": "r²SCAN, with Löwdin's projections of the states", "program": "our DFT code", "known_error": "In our tests on 61 crystals, our DFT code and VASP agreed within 0.05 eV on a centre and 1 point on a share nine times in ten, but another choice of orbitals often changes a share by 10 to 60% of itself, and typically moves a centre by 0.1 eV, or by 0.3 for an early metal's d and 0.7 for a metal's p."}, "notes": ["Our DFT code projects the states on free atoms' orbitals, made orthogonal by Löwdin's method, and our own script averages over energy, so counts and shares are approximate.", "A shell's centre is the mean energy of the middle 80% of its filled states, over all its element's atoms, and its marks are the means around their 10% and 90% points. Its count includes its share of the bonds, so a formally empty shell has one too.", "What a shell has below the lowest energy that is counted, as in the 2s bands of N, O and F, is left out, so its count can be short.", "Energies are from the Fermi level, and states are counted down to −12 eV. A shell may have gaps between its marks, so its centre is a mean and needn't be a level. Weight in a distant band can pull a mark far out, and the centre too.", "Densities of states are of both spins, and are converged to about 5%, except beside narrow peaks and in dips. Those at the Fermi level are averaged over about 0.1 eV, so beside a steep edge they take in its tail.", "The rest of the states lies in shells that aren't named, such as most elements' outer s, or in no orbital, as between the atoms. Most metals' empty p shells aren't projected on, so their neighbours' counts and shares take in part of that weight.", "The empty d shell of Sr is projected on for the shares, and not for the counts.", "The d shell of Sr is wide enough to take in part of the neighbours' states, so its weight at the Fermi level can be too high.", "These states are calculated without spin–orbit coupling, which would split Pt 5d."], "structure": {"cell": {"a": 3.795, "b": 4.024, "c": 7.321}, "sites": [["Li", "1a", 0, 0, 0], ["Sr", "2t", 0.5, 0.5, 0.2454], ["Pt", "1c", 0, 0, 0.5], ["N", "1d", 0.5, 0, 0.5], ["N", "1e", 0, 0.5, 0]], "relaxed_in": "r²SCAN", "starting_structure": "a calculated one from the Open Quantum Materials Database"}, "values": {"filled_shells": {"Pt 5d": {"electrons_per_atom": 8.6, "centre_eV": -3.97, "lower_mark_eV": -6.4, "upper_mark_eV": -2.2}, "N 2p": {"electrons_per_atom": 4.6, "centre_eV": -2.9, "lower_mark_eV": -6.7, "upper_mark_eV": -1.2}}, "states_at_the_fermi_level_per_eV_per_atom": 0.15, "mean_states_per_eV_per_atom_in_ranges_from_the_fermi_level": {"−1.5 to 0 eV": 0.36, "−0.3 to 0 eV": 0.15, "0 to 0.3 eV": 0.16, "0 to 1.5 eV": 0.24}, "shares_at_the_fermi_level_percent": {"N 2p": 39, "Pt 5d": 36, "Sr 4d": 18, "the rest": 8}, "states_at_the_fermi_level_per_eV_per_atom_of_its_element": {"Sr 4d": 0.081, "Pt 5d": 0.33, "N 2p": 0.17}}, "ground_state": {"method": "r²SCAN", "program": "our DFT code", "energy_above_hull_meV_per_atom": 0, "magnetic_order": "none"}, "notes_on_the_results": {"notes": ["Within 1.5 eV of the Fermi level the density of states, per eV and atom and averaged over about 0.1 eV, is highest (1.04) at −1.35 eV. It stays above half of that from −2.33 to −1.12 eV, which reaches beyond those 1.5 eV. Within 1.5 eV of the Fermi level it is lowest (0.13) at +0.90 eV."]}, "run_times": {"this_property": ["Our DFT code, r²SCAN single point with density of states, 2 runs (6 atoms, 405 k-points, 2,448-point k-mesh for the density of states): 13 to 15 s each on 16 vCPUs (Intel Xeon).", "Of these, the runs added for the analysis of the shells (methods run: r²SCAN) used 3.5 vCPU-minutes.", "Of these, the runs added for the analysis of the Fermi level (methods run: r²SCAN) used 4.0 vCPU-minutes.", "A calculation may also rest on runs that weren't added for it."]}}